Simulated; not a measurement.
{"formula": "MnPd3O6", "space_group": "Cmmm", "property": "refractive index and optical absorption", "method": {"name": "r²SCAN+U by independent particles, moved to HSE06's gap, without excitons, local fields, phonons or spin–orbit coupling", "program": "dft", "known_error": "We have no test on magnets, and in our tests on 54 other crystals with direct gaps over 1.2 eV, it missed the refractive index measured below the gap by 3% on average."}, "notes": ["Those differ slightly, which adds to the error of any difference between the runs, and can by itself fail a check.", "HSE06 can hold up moments and open a false gap in a compound that is really a metal, as many with one d electron or a mixed valence are.", "The onsets share the error of HSE06's gap. In our tests on 44 magnetic insulators of 3d metals, HSE06 missed the measured gap, mostly an edge of absorption, by 0.7 eV on average, and was usually too wide.", "The remaining notes are on the crystal's structure and ground state.", "In our tests on oxides, the gap in r²SCAN with a U missed measured ones by 0.5 eV on average, and was about as often too wide as too narrow.", "r²SCAN+U can choose the wrong magnetic order, or give one to a crystal that really has none."], "caution": "Some of these results are doubtful; see the notes after them.", "values": {"refractive_index_at_long_wavelengths": 3.62, "electronic_permittivity": 13.1, "refractive_index_at_589_nm": 3.81, "refractive_index_at_589_nm_by_polarisation": {"along a": 4.22, "along b": 3.79, "along c": 3.44}, "birefringence_at_long_wavelengths": 0.247, "birefringence_at_589_nm": 0.78, "abbe_number": null, "onset_of_direct_absorption_at_1_per_μm_eV": 1.03, "onset_above_band_gap_eV": 0.09, "onset_of_direct_absorption_at_10_per_μm_eV": 1.48, "direct_absorption_at_589_nm_per_μm": 22, "efficiency_of_an_ideal_solar_cell_0.5_μm_thick_by_direct_absorption_percent": 27.8}, "structure": {"cell": {"a": 7.15, "b": 9.997, "c": 3.125}, "sites": [["Mn", "2a", 0, 0, 0], ["Pd", "2b", 0.5, 0, 0], ["Pd", "4f", 0.25, 0.25, 0.5], ["O", "4j", 0, 0.1528, 0.5], ["O", "8p", 0.2088, 0.3732, 0]], "relaxed_in": "r²SCAN+U (U = 1.7 eV on Mn)", "starting_structure": "a calculated one, made by putting other elements into a structure from the Materials Project or the Crystallography Open Database and relaxing it with the learned potential PET-OMat"}, "ground_state": {"method": "r²SCAN+U", "program": "dft", "energy_above_hull_meV_per_atom": 13, "magnetic_order": "antiferromagnetic"}, "notes_on_the_results": {"notes": ["Every transition is moved up by 0.64 eV, which makes the least direct gap 1.03 eV, as in HSE06. The band gap in HSE06 is 0.94 eV, and without phonons nothing is absorbed between the two.", "The transition across r²SCAN+U's least direct gap is weak: its Kane energy 2|p|²/m is 0.39 eV, as a mean over polarisations (0.00 along a, 1.2 along b and 0.00 along c). The first transition at that point whose mean Kane energy is 1 eV or more lies 1.52 eV higher.", "Some polarisation reaches 1 per μm at 1.03 eV, and at 1.19 eV all of them do, a spread of 0.16 eV. By axis, it is first reached at 1.19 eV along a, 1.03 eV along b and 1.13 eV along c.", "Up to 8 eV, the mean ε₂, smoothed, has a peak of 14 at 2.7 eV.", "Light of 589 nm lies above the direct gap, so the index there is the real part of a complex one, which we haven't tested and which can change fast with the wavelength. The mean index doesn't rise from 656 nm to 486, where it is 3.94 and 3.84, so it has no Abbe number.", "Sunlight (AM1.5G) offers 51.3 mA/cm² above the band gap of 0.94 eV, of which a film 500 nm thick on a mirror, with no reflection at its front, absorbs 46.2 by direct transitions. With only the radiative loss of a perfect absorber with that gap, a film's efficiency would be 27.8%. That is as uncertain as the absorption near the edge.", "The shift exceeds the gap that it corrects, so the strength of the absorption near the edge is uncertain. Where that absorption is strong, the index is uncertain too, even at long wavelengths. In a magnet one shift for all transitions is crude, and those within an ion's own shell, which colour many such crystals, are missing."]}, "run_times": {"this_property": ["HSE06 single point with band energies (20 atoms, 45 k-points, bands at 10 k-points, spin-polarised): 73 s on 16 vCPUs (AMD EPYC).", "PBEsol+U single point, 2 runs (20 atoms, 16 k-points, spin-polarised): 8 to 10 s each on 4 vCPUs (AMD EPYC).", "PBEsol+U search for the lowest filling of the orbitals (20 atoms, 16 k-points, spin-polarised, light settings): 10 s on 4 vCPUs (AMD EPYC).", "HSE06 single point with band energies (20 atoms, 45 k-points, bands at 10 k-points, spin-polarised): 8.4 min on 16 vCPUs (Intel Xeon).", "r²SCAN+U single point with independent-particle optics, 2 runs (20 atoms, 384 k-points, spin-polarised): 33 s (1 k-point for the optics, 63 empty bands) and 18 min (93 empty bands) on 16 vCPUs (AMD EPYC).", "Together these used 7.5 vCPU-hours."]}}